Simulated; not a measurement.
{"formula": "KIrCl2F4", "space_group": "P4_2/mcm", "property": "effective masses", "method": {"name": "r²SCAN without spin–orbit coupling or phonons, as the bare bands' conductivity masses, averaged over each edge's carriers at 300 K", "program": "The DFT code and BoltzTraP2 26.3.1"}, "notes": ["A carrier's mass is the harmonic mean over directions.", "The distance to the next band is the least at one k-point, among the states within 0.1 eV of the edge.", "Spin–orbit coupling splits a degenerate valence top, and can make the holes' density-of-states mass lighter.", "The moments are held in their order, which a real crystal may have lost at 300 K. Another order, even of nearly the same energy, can halve or double a heavy mass.", "Values are capped at 50 mₑ. A heavier mass is only rough, and the interpolation's noise can make it far too light.", "The remaining notes are on the crystal's structure and ground state.", "The ground state's band edges weren't searched for again with spin–orbit coupling, so its gap with that may be too wide. The ground state's two gaps alone don't show whether spin–orbit coupling has inverted the bands.", "With spin–orbit coupling a gap in r²SCAN is usually too narrow, unless the bands are inverted, so it needn't be nearer the real one than the gap without.", "The magnetic orders were compared without spin–orbit coupling, which is strong on Ir, and can change which is lowest.", "r²SCAN can choose the wrong magnetic order, or give one to a crystal that really has none."], "caution": "Some of these results are doubtful; see the notes after them.", "values": {"electron_mass_mₑ": 11, "electron_masses_by_direction_mₑ": {"in the ab plane": 7.3, "along c": "over 50"}, "electron_density_of_states_mass_mₑ": 13, "effective_density_of_conduction_states_at_300_K_per_cm3": 1.1e+21, "distance_to_the_next_conduction_band_of_its_spin_eV": 0.0, "hole_mass_mₑ": 11, "hole_masses_by_direction_mₑ": {"in the ab plane": 7.5, "along c": "over 50"}, "hole_density_of_states_mass_mₑ": 12, "effective_density_of_valence_states_at_300_K_per_cm3": 1.1e+21, "distance_to_the_next_valence_band_of_its_spin_eV": 0.0}, "structure": {"cell": {"a": 5.561, "c": 10.689}, "sites": [["K", "2b", 0, 0, 0.25], ["Ir", "2c", 0.5, 0.5, 0], ["Cl", "4i", 0.2105, 0.2105, 0], ["F", "8o", 0.3276, 0.3276, 0.3761]], "relaxed_in": "r²SCAN", "starting_structure": "a calculated one, made by putting other elements into a structure from the Materials Project or the Crystallography Open Database and relaxing it with the learned potential PET-OMat"}, "ground_state": {"method": "r²SCAN", "program": "dft", "energy_above_hull_meV_per_atom": 28, "magnetic_order": "antiferromagnetic"}, "notes_on_the_results": {"notes": ["Spin–orbit coupling, which is left out, takes much of r²SCAN's gap, so the real masses may be far from these, and even several times lighter.", "Electrons: 7.31 mₑ in the ab plane and 11000 along c, with a harmonic mean of 11.0. Their density-of-states mass, with all bands and valleys, is 12.8 mₑ. Two bands of one spin meet at the edge, to within 5 meV.", "Holes: 7.45 mₑ in the ab plane and over 160 along c, with a harmonic mean of 10.9. Their density-of-states mass, with all bands and valleys, is 12.1 mₑ. Two bands of one spin meet at the edge, to within 5 meV.", "The gap of these bands, 0.37 eV, is well under HSE06's, 1.54, so their edges may be other states than the real ones, or have other shapes.", "The magnetic cell is twice as large as the crystal's primitive cell. That folds the bands, so the next band can be the same one, brought from another wavevector.", "The remaining notes are on the crystal's structure and ground state.", "Without a U, the gap in r²SCAN of a compound with moments on an open d shell can be several times too narrow.", "By the formula's charges, its Ir has four 5d electrons, and in an octahedron spin–orbit coupling usually leaves such an ion with no moment (J = 0). So the real crystal may well have no moments on Ir, and no order of them. In our tests K₂OsBr₆ and Ba₂YIrO₆ kept their moments even with the coupling, though both are really non-magnetic (Warzanowski et al., doi:10.1103/PhysRevB.108.125120, 2023; and Hammerath et al., arXiv:1707.06027, 2017)."], "on_the_method": {"known_error": "We have no test on magnets or on bands as narrow as its electrons' and holes', whose masses depend strongly on the functional, and whose real carriers often hop as small polarons."}}, "run_times": {"this_property": ["r²SCAN single point with band energies, 5 runs (32 atoms, 64 k-points, spin-polarised): from 22 s (bands at 2 k-points) to 4.0 min (bands at 320 k-points) on 16 vCPUs, summing to 7.0 min.", "BoltzTraP2, band interpolation and Boltzmann transport (32 atoms, 16 bands, 88 irreducible k-points): 3 s on 4 vCPUs (AMD EPYC).", "Together these used 1.9 vCPU-hours."]}}